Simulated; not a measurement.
{"molecule": "OsBr", "what": "How osmium monobromide ionises, takes up an electron and breaks into ions, in the gas", "formula": "BrOs", "about": "Each species is calculated as one molecule in vacuum, in its lowest form found. Molecules are chosen to fill series, and some have never been made.", "series": ["The ions of MBr, in the gas", "The ions of OsX, in the gas", "The ions of OsBrₙ, in the gas", "Ions by the loss of Br from MBr, in the gas", "Ions by the loss of X from OsX, in the gas", "Ions by the loss of Br from OsBrₙ, in the gas"], "method": {"program": "PySCF 2.15.1, with density fitting. Our own code converges most of its orbitals, by direct minimisation, moves the atoms, and does some of its sums in a faster order.", "structures": "Relaxed in ωB97X-D3(BJ) and def2-TZVP (def2-SVP on C and H past 12 atoms), with core potentials beyond Kr, and with diffuse s and p functions for an anion. Differences of its forces gave the harmonic vibrations. Hirshfeld's charges and spins rest on spherical, spin-restricted Hartree–Fock atoms in their ground configurations, with fractional fillings.", "search": "A neutral's shapes, conformers and spins were searched with the learned potential OrbMol-v2, and then with DFT. Each ion was relaxed in its likely spins, first in def2-SVP, from the neutral's structure, from forms that the potential proposed and, with up to 8 atoms, from stretched and bent ones. It's the lowest form that any start reached, even if its bonds changed. Other isomers weren't searched for, and may lie lower.", "energies": "Differences of single points on those structures, with all electrons and scalar relativity (X2C), in x2c-TZVPPall with diffuse s, p and d functions (on H, x2c-TZVPall with a diffuse s). Each electronic state is the lowest found in ωB97X-D3(BJ), and the other methods start from it. Open shells are unrestricted, and so is a singlet where that was found to lower it. The main method is ωB97M-V, whose VV10 term is added after convergence, and B2GP-PLYP is a double hybrid. Each species has the spin that is lowest in ωB97M-V, unless all three other functionals put another lower. PBE0, and r²SCAN more so, tend to spread a hole or an extra electron too widely, which makes such ions too stable. An anion counts only if it holds its electron, in ωB97M-V and at its own structure, since the energy of one that doesn't depends on the basis.", "CCSD(T)": "On BHandHLYP's determinant of the same state, in x2c-QZVPPall with diffuse s to f functions (on H, x2c-TZVPPall with diffuse s and p). The empty orbitals are cut to the natural ones with fillings over about 10⁻⁴, and MP2 adds the rest. The valence is correlated, with the outer core of groups 1 to 12 and the filled d shell of groups 13 and 14. It isn't extrapolated to a complete basis.", "shared_terms": "Every method's value includes the same spin–orbit shift, from two-component X2C with Boettger's screening, in a split-valence basis, with 30% exact and 70% non-collinear Slater exchange, whose spin part is scaled where a transition metal's spin would otherwise change. In tests that scaling itself lowered a state by up to 0.14 eV (2% of an ionisation energy), and which states had it isn't recorded. The shift can also miss much of a degenerate level's lowering, which matters most in small radicals of heavy metals. Adiabatic values and thresholds are for 0 K, with the same unscaled zero-point energies. Vertical ones have none. An affinity is positive where the anion lies below the neutral."}, "checks_against_measurements": ["On 24 measured vertical ionisation energies of transition metals' compounds (d⁰ and d¹⁰ halides and oxides, metallocenes and two carbonyls), ωB97M-V is off by a mean of 0.22 eV (2.3%), which passes the limit of 5% that was set beforehand, as do its trends. It had no case like this one, so this counts as unchecked.", "On 23 measured adiabatic ionisation energies of transition metals' compounds (small oxides, carbonyls, Cp compounds and three monofluorides), ωB97M-V is off by a mean of 0.22 eV (2.9%), which passes the limit of 5% that was set beforehand, as do its trends. It had no case like this one, so this counts as unchecked.", "On 36 measured adiabatic electron affinities of transition metals' compounds (mostly oxides and carbonyls, with only two halides), ωB97M-V is off by a mean of 0.20 eV (9.8%), which passes the limit of 12% that was set beforehand, as do its trends. It had no case like this one, so this counts as unchecked.", "On 14 measured vertical detachment energies (two thirds of them of metal halides' closed-shell anions), ωB97M-V is off by a mean of 0.13 eV (2.7%), but that is too few to judge. It gave no value for 1 more. Its mean signed error is -2.0%, and its largest is 0.22 eV. Its differences between related molecules are 17% off, and 5 of the 5 that are clearly not zero have the right sign. The other methods' mean errors are PBE0-D3(BJ) 11.1% on 14, r²SCAN-D4 15.0% on 14, B2GP-PLYP-D3(BJ) 5.4% on 14, CCSD(T) 1.2% on 14.", "On 16 measured thresholds of dissociative ionisation (of halomethanes, three hydrides and three carbonyls), ωB97M-V is off by a mean of 0.25 eV (2.1%), which passes the limit of 3% that was set beforehand, as do its trends. It had no case like this one, so this counts as unchecked.", "Vertical affinities and the other thresholds have no check of their own."], "check_of_the_search": "120 of these molecules, of up to 25 atoms, were drawn at random and calculated again from other starts, with twice the search. Of 63 main-group ones, 59 kept their ionisation energies and adiabatic affinity within 0.05 eV (about 0.5% of an ionisation energy), and in 1 a value changed by over 0.2 eV or only one search found the ion. Of 57 with a transition metal, 54 kept their ionisation energies and adiabatic affinity within 0.05 eV (about 0.5% of an ionisation energy), and in none a value changed by over 0.2 eV or only one search found the ion.", "check_in_a_second_code": "Psi4 1.11 repeated ωB97M-V's single points for 56 small molecules drawn at random, from its own first guess and with no search for the electronic state. Of 99 adiabatic ionisation energies and affinities, 88 agree within 0.02 eV (about 0.2% of an ionisation energy, or 1% of an affinity), and 9 differ by over 0.1 eV. In 8 of those Psi4's total energies are the higher, as they would be if it stopped in a higher state. The median difference is 0.3 meV. ", "doubts": ["Some of these results are doubtful; see the notes after them."], "ionisation": {"vertical_ionisation_energy": {"eV": {"ωB97M-V": 8.47, "PBE0-D3(BJ)": 8.32, "r²SCAN-D4": 8.46, "B2GP-PLYP-D3(BJ)": 8.43, "CCSD(T)": 8.41}, "agreement": "They agree on its sign, and span 0.15 eV (2% of ωB97M-V's).", "of_which_eV": {"spin–orbit": 0.3}}, "adiabatic_ionisation_energy": {"eV": {"ωB97M-V": 8.47, "PBE0-D3(BJ)": 8.32, "r²SCAN-D4": 8.45, "B2GP-PLYP-D3(BJ)": 8.42, "CCSD(T)": 8.42}, "agreement": "They agree on its sign, and span 0.15 eV (2% of ωB97M-V's).", "of_which_eV": {"zero-point": 0.0, "spin–orbit": 0.3}}, "the_ion's_relaxation_from_the_neutral's_structure_in_ωB97M-V_eV": -0.01, "the_orbital_that_is_emptied_in_ωB97M-V": {"percent_on": {"Os 6s": 51, "Os 5d": 47}, "rms_radius_Å": 1.5, "without_that_electron_it_is_a": "quintet"}}, "attachment": {"vertical_electron_affinity": {"eV": {"ωB97M-V": 1.55, "PBE0-D3(BJ)": 1.61, "r²SCAN-D4": 1.65, "B2GP-PLYP-D3(BJ)": 1.6, "CCSD(T)": 1.74}, "agreement": "They agree on its sign, and span 0.19 eV (12% of ωB97M-V's).", "of_which_eV": {"spin–orbit": -0.3}}, "adiabatic_electron_affinity": {"eV": {"ωB97M-V": 1.78, "PBE0-D3(BJ)": 1.8, "r²SCAN-D4": 1.84, "B2GP-PLYP-D3(BJ)": 1.81, "CCSD(T)": 1.97}, "agreement": "They agree on its sign, and span 0.19 eV (11% of ωB97M-V's).", "of_which_eV": {"zero-point": 0.01, "spin–orbit": -0.3}}, "anion's_vertical_detachment_energy": {"eV": {"ωB97M-V": 2.37, "PBE0-D3(BJ)": 2.23, "r²SCAN-D4": 2.34, "B2GP-PLYP-D3(BJ)": 2.39, "CCSD(T)": 2.41}, "agreement": "They agree on its sign, and span 0.18 eV (8% of ωB97M-V's).", "of_which_eV": {"spin–orbit": 0.01}}, "the_ion's_relaxation_from_the_neutral's_structure_in_ωB97M-V_eV": -0.24, "the_extra_electron's_orbital_in_the_relaxed_anion_in_ωB97M-V": {"percent_on": {"Os 6s": 65, "Os 5d": 32}, "rms_radius_Å": 1.8, "without_that_electron_it_is_a": "sextet"}}, "breaking": {"a_threshold_is": "The least energy that an electron has to bring, for two parts at rest in their lowest forms. An ion can appear later than that, since no barrier or rate of breaking is calculated, and attachment happens only at the molecule's resonances, which aren't calculated either. A negative threshold means that the step gives out energy. To break a bond into neutrals or an ion pair, an electron usually has to excite the molecule first, which can take several eV more than the energy given. Only the breaks that are listed were calculated, and another, such as one within a ligand or the loss of H2 or HX, may need less.", "breaks": [{"parts": [{"species": "Os", "name": "osmium atom", "spins": {"Os": "quintet", "Os⁺": "sextet", "Os⁻": "quartet"}, "in_ωB97M-V_eV": {"adiabatic ionisation energy": 8.54, "adiabatic electron affinity": 0.75}}, {"species": "Br", "name": "bromine atom", "spins": {"Br": "doublet", "Br⁺": "triplet", "Br⁻": "singlet"}, "in_ωB97M-V_eV": {"adiabatic ionisation energy": 11.71, "adiabatic electron affinity": 3.23}}], "thresholds": [{"bond dissociation energy at 0 K": "OsBr → Os + Br", "eV": {"ωB97M-V": 2.89, "PBE0-D3(BJ)": 3.19, "r²SCAN-D4": 3.41, "B2GP-PLYP-D3(BJ)": 3.02, "CCSD(T)": 2.84}, "agreement": "They agree on its sign, and span 0.57 eV (20% of ωB97M-V's).", "of_which_eV": {"zero-point": -0.02, "spin–orbit": 0.16}}, {"dissociative ionisation": "e⁻ + OsBr → Os⁺ + Br + 2 e⁻", "eV": {"ωB97M-V": 11.43, "PBE0-D3(BJ)": 11.37, "r²SCAN-D4": 11.64, "B2GP-PLYP-D3(BJ)": 11.42, "CCSD(T)": 11.17}, "agreement": "They agree on its sign, and span 0.47 eV (4% of ωB97M-V's).", "of_which_eV": {"zero-point": -0.02, "spin–orbit": 0.18}, "dissociation_energy_of_OsBr⁺_into_these_in_ωB97M-V_eV": 2.96}, {"dissociative ionisation": "e⁻ + OsBr → Os + Br⁺ + 2 e⁻", "eV": {"ωB97M-V": 14.6, "PBE0-D3(BJ)": 14.94, "r²SCAN-D4": 15.22, "B2GP-PLYP-D3(BJ)": 14.69, "CCSD(T)": 14.51}, "agreement": "They agree on its sign, and span 0.71 eV (5% of ωB97M-V's).", "of_which_eV": {"zero-point": -0.02, "spin–orbit": 0.11}, "dissociation_energy_of_OsBr⁺_into_these_in_ωB97M-V_eV": 6.13}, {"dissociative attachment": "e⁻ + OsBr → Os⁻ + Br", "eV": {"ωB97M-V": 2.14, "PBE0-D3(BJ)": 2.16, "r²SCAN-D4": 2.24, "B2GP-PLYP-D3(BJ)": 2.13, "CCSD(T)": 1.92}, "agreement": "They agree on its sign, and span 0.32 eV (15% of ωB97M-V's).", "of_which_eV": {"zero-point": -0.02, "spin–orbit": 0.11}, "dissociation_energy_of_OsBr⁻_into_these_in_ωB97M-V_eV": 3.93}, {"dissociative attachment": "e⁻ + OsBr → Os + Br⁻", "eV": {"ωB97M-V": -0.34, "PBE0-D3(BJ)": -0.07, "r²SCAN-D4": 0.08, "B2GP-PLYP-D3(BJ)": -0.21, "CCSD(T)": -0.42}, "agreement": "They disagree on its sign, and span 0.50 eV (147% of ωB97M-V's).", "of_which_eV": {"zero-point": -0.02, "spin–orbit": 0.31}, "dissociation_energy_of_OsBr⁻_into_these_in_ωB97M-V_eV": 1.44}, {"ion pair": "e⁻ + OsBr → Os⁺ + Br⁻ + e⁻", "eV": {"ωB97M-V": 8.2, "PBE0-D3(BJ)": 8.11, "r²SCAN-D4": 8.31, "B2GP-PLYP-D3(BJ)": 8.18, "CCSD(T)": 7.91}, "agreement": "They agree on its sign, and span 0.40 eV (5% of ωB97M-V's).", "of_which_eV": {"zero-point": -0.02, "spin–orbit": 0.34}}]}], "notes": ["In ωB97M-V the lowest dissociative ionisation here is e⁻ + OsBr → Os⁺ + Br + 2 e⁻, at 11.43 eV. It's the lowest in the other methods too.", "In ωB97M-V the lowest dissociative attachment here is e⁻ + OsBr → Os + Br⁻, at -0.34 eV. It's the lowest in the other methods too."]}, "structures": [{"species": "OsBr", "spin": "quartet", "⟨S²⟩_in_ωB97M-V": 3.79, "spins_relaxed": ["doublet", "quartet", "sextet"], "electronic_energies_of_other_low_spins_over_this_one_eV": {"sextet": {"ωB97M-V": 0.26, "PBE0-D3(BJ)": 0.1, "r²SCAN-D4": 0.17, "B2GP-PLYP-D3(BJ)": 0.25}}, "starts_relaxed": {"by the learned potential": 30, "by DFT": 9}, "in_ωB97X-D3(BJ)": {"parts": [{"part": "Os", "count": 1, "Hirshfeld_charge_e": 0.11, "Hirshfeld_spin": 2.79}, {"part": "Br", "count": 1, "distances_Å": {"Os–Br": 2.295}, "Hirshfeld_charge_e": -0.11, "Hirshfeld_spin": 0.21}], "zero_point_energy_eV": 0.018, "harmonic_wavenumbers_cm⁻¹": "289", "atoms_Å": "Os 0.000 0.000 0.000; Br 0.232 0.644 2.191"}}, {"species": "OsBr⁺", "spin": "quintet", "⟨S²⟩_in_ωB97M-V": 6.01, "spins_relaxed": ["singlet", "triplet", "quintet", "septet"], "starts_relaxed": {"by DFT": 10}, "in_ωB97X-D3(BJ)": {"parts": [{"part": "Os", "count": 1, "Hirshfeld_charge_e": 0.82, "Hirshfeld_spin": 3.58}, {"part": "Br", "count": 1, "distances_Å": {"Os–Br": 2.261}, "Hirshfeld_charge_e": 0.18, "Hirshfeld_spin": 0.42}], "zero_point_energy_eV": 0.02, "harmonic_wavenumbers_cm⁻¹": "327", "atoms_Å": "Os 0.000 0.000 0.000; Br 0.166 0.653 2.159"}}, {"species": "OsBr⁻", "spin": "quintet", "⟨S²⟩_in_ωB97M-V": 6.02, "spins_relaxed": ["singlet", "triplet", "quintet"], "electronic_energies_of_other_low_spins_over_this_one_eV": {"triplet": {"ωB97M-V": 0.6, "PBE0-D3(BJ)": 0.65, "r²SCAN-D4": 0.64, "B2GP-PLYP-D3(BJ)": 0.72, "note": "This is a mixture of spins (⟨S²⟩ is 2.27 in ωB97M-V), so the pure triplet's gap may differ much."}}, "starts_relaxed": {"by DFT": 9}, "in_ωB97X-D3(BJ)": {"parts": [{"part": "Os", "count": 1, "Hirshfeld_charge_e": -0.55, "Hirshfeld_spin": 3.77}, {"part": "Br", "count": 1, "distances_Å": {"Os–Br": 2.515}, "Hirshfeld_charge_e": -0.45, "Hirshfeld_spin": 0.23}], "zero_point_energy_eV": 0.011, "harmonic_wavenumbers_cm⁻¹": "180", "atoms_Å": "Os 0.000 0.000 0.000; Br 0.213 0.652 2.419"}}], "notes_on_the_results": {"doubts": ["The spin–orbit shift, which is only rough for a transition metal's ions, is 0.34 eV for e⁻ + OsBr → Os⁺ + Br⁻ + e⁻ (and over 0.1 eV for the vertical electron affinity, the vertical ionisation energy, the adiabatic electron affinity, the adiabatic ionisation energy and 5 more thresholds)."]}, "run_times": ["search over shapes, conformers and spins, with the learned potential OrbMol-v2 (2 atoms): 10 s on 4 vCPUs (Intel Xeon).", "ωB97X-D3(BJ) relaxations of a neutral species, with its vibrations, and its single points in four functionals and with spin–orbit coupling, and its ions at that structure, its Hartree–Fock orbitals and its dipole in small fields, in PySCF, 3 runs (1 to 2 atoms): 18 to 945 s each on 4 vCPUs (AMD EPYC).", "CCSD(T) in a quadruple-zeta basis, in PySCF, 3 runs (2 atoms): 148 to 340 s each on 8 vCPUs (AMD EPYC).", "ωB97X-D3(BJ) relaxations of a cation, with its vibrations, and its single points in four functionals and with spin–orbit coupling, in PySCF, 3 runs (1 to 2 atoms): 17 to 376 s each on 4 vCPUs (AMD EPYC).", "ωB97X-D3(BJ) relaxations of an anion, with its vibrations, and its single points in four functionals and with spin–orbit coupling, in PySCF, 3 runs (1 to 2 atoms): 22 to 822 s each on 4 vCPUs (AMD EPYC).", "CCSD(T) in a quadruple-zeta basis, in PySCF, 6 runs (1 atoms): 13 to 84 s each on 4 vCPUs (AMD EPYC)."]}